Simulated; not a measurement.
{"formula": "PrPt3B", "space_group": "P4mm", "property": "phonon-limited electrical resistivity", "method": {"name": "Harmonic phonons and their coupling to the electrons by linear response in r²SCAN, without spin–orbit coupling, and then the Boltzmann equation, whose result our own script scales to the converged plasma energy", "program": "our DFT code", "known_error": "In our tests it gave 0.35 to 1.6 times the measured resistivities of 37 compounds, and typically 0.85 times, but no crystal in those tests has 4f moments."}, "notes": ["The mesh of phonons stands for a supercell 12 Å wide. The electrons' smearing of 0.4 eV, with which the phonons were calculated, can hide a weak charge-density wave. For the sums over the Fermi surface, the phonons and their coupling were interpolated onto a much denser mesh.", "The resistivity that is given without an axis is the inverse of the conductivity's mean over directions, the mean free path is a mean too, and the plasma energy a root mean square.", "The 4f moments of Pr, which would scatter the carriers too, are left out. Spin–orbit coupling is left out, which may matter with Pt.", "In our tests on 20 superconductors, λ in r²SCAN was typically 1.5 times the value inferred from experiment.", "The remaining notes are on the crystal's structure and ground state.", "Pr is calculated as trivalent, with its 4f electrons held in the core, so their moment and levels are left out. Its PAW file is pslibrary's, regenerated with an added f projector that was set by agreement with VASP.", "The ground state's values with spin–orbit coupling are our DFT code's without it, plus the changes that VASP finds in r²SCAN, since our DFT code can't add it with our PAW files that hold 4f electrons in the core."], "caution": "Some of these results are doubtful; see the notes after them.", "values": {"resistivity_300K_microohm_cm": 8.2, "resistivity_by_axis_300K_microohm_cm": {"a": 8.3, "c": 8.1}, "resistivity_rise_300K_percent_per_K": 0.38, "resistivity_77K_microohm_cm": 1.4, "resistivity_of_8nm_wire_along_best_of_three_axes_300K_microohm_cm": 37, "current_weighted_mean_free_path_300K_nm": 38, "drude_lifetime_300K_fs": 42, "electronic_thermal_conductivity_by_wiedemann_franz_300K_W_per_m_K": 89, "plasma_energy_eV": 3.8, "plasma_energy_by_axis_eV": {"a": 3.7, "c": 3.8}, "root_mean_square_fermi_speed_1e6_m_per_s": 0.88, "states_of_both_spins_at_fermi_level_per_eV_per_atom": 0.11, "electron_phonon_coupling_lambda": 0.1, "transport_electron_phonon_coupling": 0.1, "phonon_energy_below_which_half_of_the_transport_coupling_lies_meV": 13, "phonon_energy_below_which_half_of_the_resistivity_at_77K_lies_meV": 11}, "structure": {"cell": {"a": 4.036, "c": 5.092}, "sites": [["Pr", "1a", 0, 0, 0], ["Pt", "1b", 0.5, 0.5, 0.116], ["Pt", "2c", 0.5, 0, 0.5165], ["B", "1b", 0.5, 0.5, 0.7028]], "relaxed_in": "r²SCAN", "starting_structure": "a measured one from the Crystallography Open Database"}, "ground_state": {"method": "r²SCAN", "program": "our DFT code", "energy_above_hull_meV_per_atom": 0, "magnetic_order_without_4f_moments": "none"}, "notes_on_the_results": {"notes": ["In μΩ cm, the resistivity is 1207 times the transport coupling, λ_tr, over the square of the plasma energy in eV, times 0.92 for how fully 300 K excites the phonons, and times 0.99 for the rest: the current favours the states that scatter least, and the bands change within kT of the Fermi level. The rise with temperature and the value at 77 K are by Ziman's formula, which at 77 K lay 10 to 80% above the full Boltzmann equation in our tests.", "The wire is a square one along a, the best of three directions at right angles, whose walls scatter every electron diffusely. Wires in other directions may differ: in our two tests on cubic metals, they gave up to 7% more in NiAl, and about twice as much in ReO₃.", "The mean free path isn't scaled to the converged plasma energy, and its convergence with the mesh for the Fermi surface wasn't checked. With an eighth of the points on the mesh for the Fermi surface, the resistivity comes out within 1%, and the wire's differs by under 1%. The full mesh's density of states is within 3% of the converged one. The phonons' own mesh wasn't refined. The phonons were calculated directly at none of the wavevectors that would double the primitive cell, so an instability there could be missed."]}, "run_times": {"this_property": ["Our DFT code, r²SCAN single point, 2 runs (5 atoms): 5 s (96 k-points) and 11 s (1,008 k-points) on 4 vCPUs (AMD EPYC).", "Our DFT code, r²SCAN relaxation (5 atoms, 490 k-points, 3 steps): 11 s on 4 vCPUs (AMD EPYC).", "Our DFT code, r²SCAN DFPT electron–phonon coupling with its ground state, Boltzmann resistivity and Eliashberg equations (5 atoms, 9×9×9 k-mesh, 3×3×3 q-mesh, 20×20×20 fine k- and q-mesh): 3.3 min on 60 vCPUs (Intel Xeon).", "Together these used 3.3 vCPU-hours."]}}